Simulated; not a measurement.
{"formula": "Ba2In3Al5", "space_group": "P-4m2", "property": "Bader charges", "method": {"name": "r²SCAN, with Bader's analysis of the density", "program": "our DFT code", "known_error": "In our tests on over 100 crystals, our DFT code's and VASP's mean charges of an element differed by 0.01 e in the median, and by about 0.3 e at most, in perchlorates, where our DFT code's match a calculation with all the electrons."}, "notes": ["Sites are numbered by element in the order of the structure's list, and are given only where an element's atoms differ by 0.05 e or more.", "A Bader charge is not an oxidation state: in a salt it's usually smaller, and in an alloy it also counts how the atoms share the space.", "Our own script averages the atoms' charges, and gives any maximum of the density on a bond between two like atoms of a non-metal or metalloid to those atoms.", "Electrons between the atoms, as in an electride, count as an atom's unless the density has a maximum there."], "structure": {"cell": {"a": 4.722, "c": 11.643}, "sites": [["Ba", "2g", 0, 0.5, 0.2609], ["In", "1a", 0, 0, 0], ["In", "2g", 0, 0.5, 0.8566], ["Al", "1b", 0.5, 0.5, 0], ["Al", "1c", 0.5, 0.5, 0.5], ["Al", "1d", 0, 0, 0.5], ["Al", "2g", 0, 0.5, 0.6191]], "relaxed_in": "r²SCAN", "starting_structure": "a calculated one from the Alexandria database"}, "values": {"mean_charges_e": {"Ba": 1.2, "In": -0.65, "Al": -0.09}, "charges_of_unlike_sites_e": {"In1": -0.22, "In2": -0.86, "Al1": 0.24, "Al2": -0.19, "Al3": -0.18, "Al4": -0.17}, "mean_basin_volumes_Å3": {"Ba": 27.9, "In": 30.1, "Al": 22.7}}, "ground_state": {"method": "r²SCAN", "program": "our DFT code", "energy_above_hull_meV_per_atom": 22, "magnetic_order": "none"}, "run_times": {"this_property": ["Our DFT code, r²SCAN single point with Bader charges (10 atoms, 384 k-points): 26 s on 4 vCPUs (AMD EPYC)."]}}